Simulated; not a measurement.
{"formula": "HfGeMoO6", "space_group": "P4_2nm", "property": "phonon spectrum", "method": {"name": "harmonic phonons by finite displacements in r²SCAN+U", "program": "Our DFT code for the forces and phonopy 4.13 for the interpolation, with our own scripts for the force constants and sums", "known_error": "In our tests of r²SCAN, 11 of 136 crystals with a measured structure had an imaginary mode, and in 7 crystals whose lowest mode was at 20i to 73i cm⁻¹, VASP's lay within 9 cm⁻¹ of it."}, "notes": ["The force constants are from frozen waves at 6 distinct wavevectors, on a superlattice that is at least 9 Å across.", "The LO–TO splitting is from Born charges and ε∞ found by perturbation theory in our DFT code with PBEsol+U, on the crystal as relaxed in PBEsol+U, with a U of 4.38 eV on Mo, so the longitudinal modes and the highest frequency are less sure than the rest.", "The zone's boundary is listed only where a wave doubles the cell.", "The dispersion's lines are in the reciprocal axes of the conventional cell, and run from Γ up to the wave that doubles the primitive cell. A point with * is interpolated, which is least sure for the lowest branches, and can make a real mode imaginary. At ζ = 0 the longitudinal modes have their shift for that direction. On a superlattice under 10 Å across, a low mode with * can be off by half or more, as one was in our test of HfVGe.", "A negative frequency is an imaginary one.", "The values leave out spin–orbit coupling.", "The remaining notes are on the crystal's structure and ground state.", "The gap in r²SCAN+U may be too narrow, but a U on Mo or W can also open a gap in a crystal that is really a metal.", "r²SCAN+U can choose the wrong magnetic order, or give one to a crystal that really has none."], "caution": "Some of these results are doubtful; see the notes after them.", "structure": {"cell": {"a": 4.65, "c": 9.259}, "sites": [["Hf", "2a", 0, 0, 0], ["Ge", "2a", 0, 0, 0.3376], ["Mo", "2a", 0, 0, 0.6715], ["O", "4c", 0.1868, 0.1868, 0.4942], ["O", "4c", 0.1936, 0.1936, 0.1813], ["O", "4c", 0.2117, 0.2117, 0.8365]], "relaxed_in": "r²SCAN+U (U = 2.7 eV on Mo)", "starting_structure": "a calculated one from the Alexandria database"}, "values": {"has_imaginary_modes": true, "most_imaginary_frequency_cm-1": -576, "most_imaginary_at": "Γ", "highest_frequency_cm-1": 814, "optical_frequencies_at_gamma_cm-1": [-576, -576, 85, 85, 139, 142, 149, 149, 182, 182, 210, 234, 239, 263, 263, 277, 283, 283, 292, 301, 301, 320, 320, 327, 327, 330, 351, 390, 405, 429, 437, 437, 443, 443, 494, 499, 509, 509, 519, 519, 552, 577, 621, 621, 638, 651, 672, 696, 720, 782, 814], "frequencies_at_zone_boundary_cm-1": {"Z": [-575, -575, 58, 58, 73, 73, 133, 133, 142, 142, 169, 169, 193, 193, 204, 204, 253, 253, 283, 283, 291, 291, 318, 318, 318, 318, 327, 327, 345, 345, 420, 420, 429, 429, 466, 466, 485, 485, 494, 494, 524, 524, 567, 567, 623, 623, 639, 639, 681, 681, 706, 706, 801, 801], "X": [-479, -479, 104, 104, 119, 119, 138, 138, 163, 163, 177, 177, 191, 191, 228, 228, 243, 243, 278, 278, 287, 287, 301, 301, 316, 316, 333, 333, 355, 355, 399, 399, 435, 435, 449, 449, 499, 499, 508, 508, 537, 537, 591, 591, 612, 612, 630, 630, 696, 696, 725, 725, 793, 793], "A": [-472, -472, 70, 70, 94, 94, 140, 140, 150, 153, 209, 210, 220, 220, 239, 239, 249, 249, 258, 258, 274, 282, 288, 299, 319, 331, 334, 338, 367, 367, 419, 419, 425, 425, 429, 446, 477, 481, 481, 492, 506, 523, 523, 531, 535, 535, 632, 632, 699, 707, 758, 759, 793, 793], "R": [-472, -472, 109, 109, 116, 116, 140, 140, 154, 154, 181, 181, 207, 207, 229, 229, 239, 239, 260, 260, 286, 286, 296, 296, 303, 303, 354, 354, 373, 373, 391, 391, 434, 434, 452, 452, 496, 496, 515, 515, 536, 536, 582, 582, 614, 614, 646, 646, 666, 666, 762, 762, 771, 771], "M": [-467, -467, 70, 70, 91, 91, 115, 115, 158, 158, 176, 176, 230, 230, 247, 247, 254, 254, 278, 278, 292, 292, 297, 297, 324, 324, 326, 326, 372, 372, 392, 392, 437, 437, 442, 442, 474, 474, 478, 478, 518, 518, 524, 524, 542, 542, 631, 631, 704, 704, 755, 755, 796, 796]}, "dispersion_cm-1": {"(ζ, 0, 0)": {"ζ = 0": [-576, -573, 0, 0, 0, 85, 87, 139, 142, 149, 151, 182, 194, 210, 234, 239, 263, 264, 277, 283, 292, 301, 301, 315, 320, 323, 327, 330, 351, 378, 390, 405, 429, 437, 441, 443, 469, 494, 499, 509, 509, 519, 552, 574, 577, 621, 638, 651, 672, 696, 720, 759, 782, 814], "ζ = 1/4*": [-529, -519, 60, 87, 100, 105, 114, 123, 153, 156, 165, 173, 181, 211, 214, 245, 264, 265, 269, 279, 292, 297, 303, 310, 311, 315, 326, 334, 337, 385, 394, 407, 417, 443, 448, 460, 478, 481, 501, 520, 523, 531, 551, 573, 586, 620, 629, 672, 677, 685, 715, 766, 777, 809], "ζ = 1/2": [-479, -479, 104, 104, 119, 119, 138, 138, 163, 163, 177, 177, 191, 191, 228, 228, 243, 243, 278, 278, 287, 287, 301, 301, 316, 316, 333, 333, 355, 355, 399, 399, 435, 435, 449, 449, 499, 499, 508, 508, 537, 537, 591, 591, 612, 612, 630, 630, 696, 696, 725, 725, 793, 793]}, "(ζ, ζ, 0)": {"ζ = 0": [-576, -573, 0, 0, 0, 85, 87, 139, 142, 149, 151, 182, 194, 210, 234, 239, 263, 264, 277, 283, 292, 301, 301, 315, 320, 323, 327, 330, 351, 378, 390, 405, 429, 437, 441, 443, 469, 494, 499, 509, 509, 519, 552, 574, 577, 621, 638, 651, 672, 696, 720, 759, 782, 814], "ζ = 1/4*": [-513, -479, 70, 79, 95, 114, 119, 126, 155, 163, 180, 186, 193, 196, 223, 230, 250, 260, 271, 276, 293, 298, 306, 307, 313, 321, 326, 333, 342, 378, 391, 416, 416, 435, 449, 465, 472, 482, 493, 518, 519, 532, 535, 559, 588, 614, 624, 645, 683, 705, 714, 764, 782, 814], "ζ = 1/2": [-467, -467, 70, 70, 91, 91, 115, 115, 158, 158, 176, 176, 230, 230, 247, 247, 254, 254, 278, 278, 292, 292, 297, 297, 324, 324, 326, 326, 372, 372, 392, 392, 437, 437, 442, 442, 474, 474, 478, 478, 518, 518, 524, 524, 542, 542, 631, 631, 704, 704, 755, 755, 796, 796]}, "(0, 0, ζ)": {"ζ = 0": [-576, -576, 0, 0, 0, 85, 85, 139, 142, 149, 149, 182, 182, 210, 239, 246, 263, 263, 277, 283, 283, 292, 301, 301, 320, 320, 327, 327, 330, 351, 405, 429, 437, 437, 443, 443, 494, 498, 509, 509, 519, 519, 552, 577, 621, 621, 637, 651, 665, 672, 696, 722, 784, 814], "ζ = 1/4*": [-576, -576, 36, 36, 71, 82, 82, 145, 145, 148, 152, 188, 188, 195, 212, 232, 258, 258, 285, 285, 292, 293, 293, 310, 319, 319, 332, 337, 337, 341, 411, 427, 432, 432, 453, 453, 494, 496, 499, 499, 522, 522, 557, 575, 622, 622, 637, 645, 672, 679, 698, 716, 790, 811], "ζ = 1/2": [-575, -575, 58, 58, 73, 73, 133, 133, 142, 142, 169, 169, 193, 193, 204, 204, 253, 253, 283, 283, 291, 291, 318, 318, 318, 318, 327, 327, 345, 345, 420, 420, 429, 429, 466, 466, 485, 485, 494, 494, 524, 524, 567, 567, 623, 623, 639, 639, 681, 681, 706, 706, 801, 801]}}, "density_of_states": {"bin_width_cm-1": 50, "percent_of_modes": [0, 4, 8, 8, 7, 11, 11, 4, 7, 8, 8, 4, 5, 3, 3, 4, 1], "percent_imaginary": 3.7}, "mean_frequency_cm-1": null, "zero_point_energy_meV_per_atom": null, "vibrational_entropy_J_per_K_mol_atoms": null, "isochoric_heat_capacity_J_per_K_mol_atoms": null}, "ground_state": {"method": "r²SCAN+U", "program": "our DFT code", "energy_above_hull_meV_per_atom": 80, "magnetic_order": "antiferromagnetic"}, "notes_on_the_results": {"notes": ["There are imaginary modes at 6 of the 6 wavevectors that were calculated. The lowest calculated mode is 576i cm⁻¹ at Γ. It has 93% of its kinetic energy on O. O moves furthest. So the crystal, as calculated, would distort at 0 K.", "The optical frequencies at Γ are without the shift of the longitudinal modes, which takes none above the highest.", "The sums over the modes don't count as values, since they need every mode to be real. With every imaginary mode, which is 3.7% of all, taken as a real one of the same size, the sums over the zone give a mean frequency of 389 cm⁻¹, a zero-point energy of 72.4 meV per atom, and at 298 K an entropy of 17.0 and a heat capacity of 18.3 J/(K·mol of atoms).", "In a magnet with a gap, an imaginary mode of over half the spectrum's highest frequency may mean that the electrons' calculated state is itself unstable, or nearly so, to another order of charges or orbitals. Its size may then be far off, and it needn't show that the real crystal distorts.", "The forces are those of its calculated antiferromagnetic order at 0 K."]}, "run_times": {"this_property": ["Our DFT code, r²SCAN+U single point, 74 runs (spin-polarised): from 43 s (36 atoms, 64 k-points) to 8.9 min (72 atoms, 32 k-points) on 16 vCPUs, summing to 3.9 h.", "Our DFT code, PBEsol+U single point, 2 runs (36 atoms, 32 k-points, spin-polarised): 28 to 29 s each on 4 vCPUs (Intel Xeon).", "Our DFT code, PBEsol+U single point (36 atoms, 100 k-points, spin-polarised): 27 s on 16 vCPUs (Intel Xeon).", "Our DFT code, PBEsol+U search for the lowest filling of the orbitals (36 atoms, 9 k-points, spin-polarised, light settings): 64 s on 4 vCPUs (AMD EPYC).", "Our DFT code, PBEsol+U relaxation (36 atoms, 32 k-points, spin-polarised, 6 steps): 17 s on 16 vCPUs (Intel Xeon).", "Our DFT code, PBEsol+U single point with band energies, 2 runs (36 atoms, 100 k-points, spin-polarised): 41 s (bands at 30 k-points) and 99 s (bands at 41 k-points) on 16 vCPUs (Intel Xeon).", "Our DFT code, PBEsol+U DFPT permittivity and Born charges with their ground state (36 atoms, 32 k-points, further k-points of its own for the field's response, spin-polarised): 4.3 min on 16 vCPUs (Intel Xeon).", "phonopy, phonon spectrum and thermal properties from given force constants (18 atoms): 4 s on 4 vCPUs (AMD EPYC).", "phonopy, phonon density of states from given force constants (18 atoms): 3 s on 4 vCPUs (AMD EPYC).", "phonopy, phonon dispersion from given force constants (18 atoms): 2 s on 4 vCPUs (AMD EPYC).", "Together these used 65 vCPU-hours."]}}